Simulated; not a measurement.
{"formula": "TlMnF4", "space_group": "C2/c", "property": "magnetic ordering temperature, exchange couplings and magnons", "method": {"name": "r²SCAN+U (U = 1.7 eV on Mn) fit to collinear orders' energies, with a classical Monte Carlo", "program": "The DFT code and UppASD 6.0.2", "known_error": "On oxides and fluorides with a U it was mostly too low, and came within a quarter of the measured ordering temperature for 7 of 9 in our first test but only 1 of 11 in a second, where it gave 0.1 to 2 times the measured one, and it was far too high for a ferromagnetic iodide."}, "notes": ["These values belong to the calculated collinear order, which may well not be the real one, and another order would have others.", "The couplings are from the energies of collinear orders, with the relaxed crystal held. 20 runs were made, in cells of up to 24 atoms. The k-meshes have 30 to 60 points.", "The Curie–Weiss temperature is much rougher than an ordering temperature, and can have the wrong sign where couplings compete.", "A coupling's neighbours are the number of such pairs that an atom of its first site has, on average.", "With the same couplings, quantum spins S would have mean-field and Curie–Weiss temperatures (S + 1)/S times as large as these classical ones.", "With a U the couplings and magnons may still be too strong. Classical spins order too low, which can hide that in the temperature.", "The values leave out spin–orbit coupling.", "The remaining notes are on the crystal's structure and ground state.", "In our tests on five chlorides and bromides, the gap in r²SCAN with a U was up to 1.5 eV too narrow. We have tested no fluoride, whose gap may be several eV too narrow.", "r²SCAN+U can choose the wrong magnetic order, or give one to a crystal that really has none."], "caution": "Some of these results are doubtful; see the notes after them.", "values": {"curie_temperature_K": 36, "mean_field_temperature_K": 70, "curie_weiss_temperature_K": 70, "model_keeps_the_order": true, "magnon_bandwidth_meV": 18, "spin_wave_stiffness_meV_Å2": 11, "exchange_stiffness_pJ_per_m": 0.19, "mean_spins_with_what_they_induce_μB": {"Mn": 4.0}, "chief_couplings": [{"pair": "Mn–Mn", "distance_Å": 3.82, "neighbours": 4, "J_meV": 4.44}, {"pair": "Mn–Mn", "distance_Å": 5.41, "neighbours": 4, "J_meV": 0.23}, {"pair": "Mn–Mn", "distance_Å": 6.2, "neighbours": 2, "J_meV": 0.07}, {"pair": "Mn–Mn", "distance_Å": 7.65, "neighbours": 2, "J_meV": -0.3}]}, "measured": ["Measured on TlMnF4 (phase not stated): Curie-Weiss temperature -7 K (powder, magnetic susceptibility)."], "structure": {"cell": {"a": 13.368, "b": 5.402, "c": 5.414, "beta": 111.93}, "sites": [["Tl", "4e", 0, 0.229, 0.25], ["Mn", "4c", 0.25, 0.25, 0], ["F", "8f", 0.1098, 0.3537, 0.9089], ["F", "8f", 0.2082, 0.0686, 0.6826]], "relaxed_in": "r²SCAN+U (U = 1.7 eV on Mn)", "starting_structure": "a calculated one from the Materials Project"}, "ground_state": {"method": "r²SCAN+U", "program": "dft", "energy_above_hull_meV_per_atom": 0, "magnetic_order": "ferromagnetic", "kind_of_order_is_decided_in_this_method": false}, "notes_on_the_results": {"notes": ["They are fitted to E = −Σ J e·e over pairs of unit vectors, so a positive J favours parallel spins. There are 9 couplings, out to 7.6 Å, which take in those of longer bonds. Of the couplings, 4 are too small to tell from none, and taken as none. The fit misses the energies by 0.04 meV per spin, where those energies span 18 meV per spin.", "All of one atom's couplings add up to: Mn +18.2 meV.", "In the model this order is stable against every small turn, so no spiral, canting or other order lies lower.", "In one direction its order has next to no stiffness, since its layers or chains are hardly coupled or since couplings cancel, and a lone layer or chain of such spins never quite orders. So the Monte Carlo's figure is only an estimate: the temperature at which the order spreads across the finite sample that was simulated, or across one of its layers. Whether and where the real crystal orders would depend on its anisotropy and on quantum fluctuations, which are left out.", "The magnons are from linear spin-wave theory without anisotropy. Their stiffness is the geometric mean of three principal values that run from 1.3 to 32 meV Å².", "The remaining notes are on the crystal's structure and ground state.", "The magnetic order is undecided, since the lowest states are too close to rank with confidence.", "The gap depends on the order: in r²SCAN+U and on the same k-points, another state, with opposed spins and no net moment, has a gap that is 0.13 eV wider."]}, "run_times": {"this_property": ["r²SCAN+U single point, 18 runs (24 atoms, spin-polarised): from 8 s (30 k-points) to 16 s (36 k-points) on 16 vCPUs (AMD EPYC), summing to 3.7 min.", "r²SCAN+U single point, 2 runs (12 atoms, 60 k-points, spin-polarised): 17 to 22 s each on 4 vCPUs (AMD EPYC).", "UppASD, classical Heisenberg Monte Carlo temperature scan with the model's ground state and spin waves (2 spins and 12 couplings per cell, supercells of some thousands of spins): 26 s on 16 vCPUs (AMD EPYC).", "Together these used 68 vCPU-minutes."]}}